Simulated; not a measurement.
{"formula": "Fe2Rh5Ga", "space_group": "Pbam", "property": "relaxed structure and formation energy", "method": {"name": "r²SCAN", "program": "dft", "known_error": "On magnetic metals in our tests, it missed measured formation enthalpies by 0.08 eV per atom and volumes by 2% on average. Its competing phases and elements may have used any of our builds. Put on one zero, their energies agreed within 0.13 meV per atom in nine of ten, but about one magnetic run in fifty ended in another state."}, "notes": ["The hull is built from a list of measured and predicted phases of these elements, in the same method. Most of those were relaxed by a learned potential and then loosely by DFT, which in a few left the potential's cell as it was.", "In our tests the cohesive energies of 22 transition metals missed by 0.4 eV per atom on average, and a compound carries its elements' errors in proportion.", "The states at the Fermi level are averaged over about 0.1 eV.", "A label such as Rh1 counts that element's sites, in the structure's order.", "The formation energy is relative to ferromagnetic bcc Fe, fcc Rh and α-Ga.", "Our list of phases has no other structure of this formula, so none was compared.", "r²SCAN puts the magnetic metals Cr, Fe and Co too low in energy beside many of their compounds, so one that has been made can seem unstable, most of all where that element is among its competing phases. In our tests, the formation energies of CoSb, Co₂P, Zr₂Co, HfCo₂, FeGe, FeSi and Cr₃Si lay about 0.1 to 0.2 eV per atom above measured ones, but those of Pt's alloys with Cr or Fe (CrPt₃, FePt, FePt₃ and Fe₃Pt) lay about as far below.", "r²SCAN can give a metal moments that are too large, or that the real one lacks, and can choose the wrong order."], "structure": {"cell": {"a": 5.243, "b": 10.215, "c": 4.051}, "sites": [["Fe", "4g", 0.1704, 0.1352, 0], ["Rh", "2b", 0, 0, 0.5], ["Rh", "4g", 0.1817, 0.3874, 0], ["Rh", "4h", 0.1059, 0.7394, 0.5], ["Ga", "2d", 0, 0.5, 0.5]], "relaxed_in": "r²SCAN", "before_relaxation": {"source": "a calculated one from the Alexandria database", "space_group": "Pbam", "cell": {"a": 5.317, "b": 10.499, "c": 3.973}, "sites": [["Fe", "4g", 0.187, 0.1369, 0], ["Rh", "2b", 0, 0, 0.5], ["Rh", "4g", 0.1944, 0.3874, 0], ["Rh", "4h", 0.0698, 0.7475, 0.5], ["Ga", "2d", 0, 0.5, 0.5]]}}, "values": {"formation_energy_eV_per_atom": -0.286, "energy_above_hull_meV_per_atom": 49, "cohesive_energy_eV_per_atom": 5.21, "band_gap_eV": 0.0, "states_at_fermi_level_per_eV_per_atom": 0.56, "unenhanced_sommerfeld_coefficient_mJ_per_K2_per_mol_of_atoms": 1.32, "density_g_per_cm3": 10.65, "volume_Å3_per_atom": 13.56, "magnetic_order": "ferromagnetic", "kind_of_order_is_decided_in_this_method": true, "net_moment_μB_per_formula_unit": 9.64, "dimensions_of_bonding": 3, "is_polar": false, "nearest_neighbours_Å": {"Rh–Ga": 2.51, "Fe–Rh": 2.57}, "neighbours": {"Fe": "10 Rh at 2.57 to 2.80 Å and 2 Ga at 3.00 Å", "Rh1": "4 Fe at 2.61 Å, 2 Ga at 2.62 Å and 6 Rh (2 at 2.72 and 4 at 2.87 Å)", "Rh2": "2 Ga at 2.52 Å, 4 Fe at 2.57 to 2.69 Å and 7 Rh at 2.76 to 2.99 Å", "Rh3": "1 Ga at 2.51 Å, 4 Fe (2 at 2.57 and 2 at 2.80 Å) and 7 Rh at 2.63 to 2.84 Å", "Ga": "8 Rh (2 at 2.51, 4 at 2.52 and 2 at 2.62 Å) and 4 Fe at 3.00 Å"}, "shortest_distances_of_other_pairs_Å": {"Fe–Fe": 3.29}, "lowest_mixture_of_other_formulas": [{"formula": "Rh2FeGa", "space_group": "Fm-3m", "share_of_atoms": 0.5, "formation_energy_eV_per_atom": -0.548, "structure_is_from": "the Materials Project"}, {"formula": "FeRh7", "space_group": "Fm-3m", "share_of_atoms": 0.333, "formation_energy_eV_per_atom": -0.065, "structure_is_from": "Alexandria"}, {"formula": "FeRh", "space_group": "Pm-3m", "share_of_atoms": 0.167, "formation_energy_eV_per_atom": -0.235, "structure_is_from": "the Materials Project"}], "energy_above_that_mixture_meV_per_atom": 49}, "notes_on_the_results": {"notes": ["DFT reaches this structure both by itself and after a learned potential has taken the relaxation's first steps. No distortion of lower symmetry was looked for, except any that an order of spins or orbitals brings, so the crystal may be unstable against one."]}, "run_times": {"relaxation_and_ground_state": ["The learned potential PET-OMat, first guess at the structure, which DFT may not use (16 atoms): 11 s on 4 vCPUs (AMD EPYC).", "r²SCAN single point, 4 runs: from 34 s (16 atoms, 210 k-points, light settings) to 69 s (32 atoms, 24 k-points, spin-polarised) on 4 vCPUs (Intel Xeon), summing to 3.0 min.", "r²SCAN single point, 20 runs (spin-polarised): from 11 s (16 atoms, 210 k-points, light settings) to 3.5 min (64 atoms, 120 k-points) on 16 vCPUs, summing to 17 min.", "r²SCAN relaxation, 6 runs (spin-polarised): from 13 s (16 atoms, 64 k-points, 5 steps) to 4.1 min (64 atoms, 48 k-points, 5 steps) on 16 vCPUs, summing to 8.8 min.", "r²SCAN single point with band energies (16 atoms, 400 k-points, bands at 197 k-points, spin-polarised): 58 s on 16 vCPUs (Intel Xeon).", "Together these used 7.5 vCPU-hours."]}}